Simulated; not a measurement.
{"formula": "Ca2TiSnSi2O10", "space_group": "P-1", "property": "point defect", "of": {"defect": "Al on Ti's site"}, "method": {"name": "HSE06 supercell at one k-point, with the atoms held where r²SCAN left them after a search in PBEsol, and corrected for its size", "program": "VASP 6.6.1, with our DFT code for the band gap and the permittivities, and pydefect 0.10.1 for the correction", "known_error": "Only two deep acceptors' levels were checked, which were 0.06 and 0.13 eV deeper than measured; it binds localised holes less deeply than our study in r²SCAN, by up to 2 eV in the widest gaps."}, "notes": ["Charges from +3 to −1 were calculated, in a supercell of 80 atoms whose images lie 10.1 Å apart. There, at one mean-value k-point, away from Γ, VASP relaxed 15 defect structures with PBEsol, and then, with r²SCAN, the best at each charge that the defect held. A relaxation stops, often at its first step in the second functional, once it is predicted to gain under 4 meV more in the first or 8 meV in the second, and that gain is counted. One that runs out of steps may have up to 50 meV left. The size correction (after Kumagai and Oba) uses a static permittivity of 11 to 21 by axis.", "VASP then ran HSE06 on three of the defect's structures and on the perfect cell, with the atoms held. Those are the states that were stable in r²SCAN or might become so, and the hybrid hasn't tested any other charge. The valence-band top is the perfect cell's highest level, moved by r²SCAN's step from its k-point to the true top, and the gap of 5.0 eV is HSE06's by our DFT code. These values leave out spin–orbit coupling, which hardly changes the ground state's gap.", "This Al has no valence electron left to give once the defect's charge is −1, so at +1 the further holes are on the host's atoms. Only the nearest neighbours are listed, so longer bonds may be left out.", "The remaining notes are on the crystal's structure and ground state.", "In a wide-gap oxide of Ti, V, Nb, Ta, Mo or W, the gap in r²SCAN is typically 0 to 15% below the measured edge of absorption, by our tests."], "caution": "Some of these results are doubtful; see the notes after them.", "values": {"host_band_gap_eV": 5.05, "stable_charges": [1, 0, -1], "transition_levels": [{"charges": "+1/0", "above_valence_band_eV": 1.04, "below_conduction_band_eV": 4.01}, {"charges": "0/-1", "above_valence_band_eV": 1.33, "below_conduction_band_eV": 3.72}]}, "structure": {"cell": {"a": 5.462, "b": 5.534, "c": 7.132, "alpha": 104.47, "beta": 103.35, "gamma": 106.02}, "sites": [["Ca", "2i", 0.3334, 0.6666, 0.2245], ["Ti", "1a", 0, 0, 0], ["Sn", "1b", 0, 0, 0.5], ["Si", "2i", 0.3211, 0.6837, 0.7513], ["O", "2i", 0.0799, 0.9243, 0.2405], ["O", "2i", 0.1001, 0.6843, 0.8735], ["O", "2i", 0.2682, 0.3871, 0.5994], ["O", "2i", 0.3222, 0.8879, 0.6206], ["O", "2i", 0.386, 0.2418, 0.0783]], "relaxed_in": "r²SCAN", "starting_structure": "a calculated one from the Materials Project"}, "ground_state": {"method": "r²SCAN", "program": "our DFT code", "energy_above_hull_meV_per_atom": 1, "magnetic_order": "none"}, "notes_on_the_results": {"notes": ["As the Fermi level rises through the gap, the defect's charge goes from +1 to 0, then −1. (+1/0) lies 1.04 eV above the valence-band top and 4.01 eV below the conduction-band bottom. (0/−1) lies 1.33 eV above the valence-band top and 3.72 eV below the conduction-band bottom.", "Counting from the valence-band top, the study from r²SCAN's energies, in the same gap, has (+1/0) unsettled at 0.17 eV; (0/−1) at 1.94 eV. That study's energy at a charge of 0 isn't plain r²SCAN's, whose self-interaction tends to spread a carrier. The trapped hole's energy is taken from its orbital, as calculated in the same structure without that carrier.", "At a charge of −1, it has 6 O at 1.80 to 2.01 Å, where Ti had 6 O at 1.85 to 2.03 Å. At a charge of 0, with one unpaired electron and 75% of the atoms' spin on one O, it has 6 O at 1.76 to 1.99 Å, where Ti had 6 O at 1.85 to 2.03 Å. At a charge of +1, it has 6 O at 1.73 to 1.98 Å, where Ti had 6 O at 1.85 to 2.03 Å, and one Si atom has moved 1.0 Å away from the defect's site, and two O have formed a bond of 1.52 Å.", "At a charge of +1, HSE06 leaves a force of 1.0 eV/Å, net of any in the perfect cell, on an atom, so that state might gain up to some tenths of an eV by relaxing. With self-interaction taken out, the study in r²SCAN traps a hole 1.94 eV from the valence-band top, at a charge of 0. Methods can differ by half an eV or more on such a carrier, even on one structure.", "In the study in r²SCAN, the last hole at a charge of +1 is bound hardly more deeply, if at all, than one that traps itself in the perfect crystal, which gains 1.06 eV with its self-interaction avoided. So it may belong or pass to the host, and that charge may not be stable. In such a compound of Ti, HSE06's gap may be too wide as well as too narrow, and the levels' depths err with it."]}, "run_times": {"this_property": ["Our DFT code, r²SCAN single point (16 atoms, 60 k-points): 14 s on 4 vCPUs (Intel Xeon).", "Our DFT code, HSE06 single point with band energies (16 atoms, 36 k-points, bands at 6 k-points): 74 s on 16 vCPUs (AMD EPYC).", "Our DFT code, r²SCAN single point with band energies (16 atoms, 120 k-points, bands at 4 k-points): 10 s on 16 vCPUs (AMD EPYC).", "Our DFT code, r²SCAN DFPT Γ-point phonons, permittivity and Born charges with their ground state (16 atoms, 60 k-points, further k-points of its own for the field's response): 32 s on 16 vCPUs (AMD EPYC).", "pydefect, finite-size charge corrections, 23 runs: 2 to 3 s each on 4 vCPUs (AMD EPYC), summing to 60 s.", "Its runs, timed or not, include those on the perfect crystal, and the semilocal search for the defect's structures."]}}